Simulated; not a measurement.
{"formula": "Tl5V3Cl12", "space_group": "P-62m", "property": "relaxed structure and formation energy", "method": {"name": "r²SCAN+U+rVV10 (U = 1 eV on V)", "program": "our DFT code", "known_error": "On oxides and halides with a U in our tests, it missed measured formation enthalpies by 0.03 eV per atom and volumes by 2% on average. Its competing phases and elements may have used any of our builds. Put on one zero, their energies agreed within 0.13 meV per atom in nine of ten, but about one magnetic run in fifty ended in another state."}, "notes": ["A learned potential took the relaxation's first steps, and DFT finished it. No distortion of lower symmetry was looked for, except any that an order of spins or orbitals brings, so the crystal may be unstable against one.", "The values with spin–orbit coupling rest on a further run, with no atom moved and the spins started along c. All the others leave it out. In our tests on six compounds, our DFT code and VASP differed by 0.01 eV per atom on average in the coupling's effect on the formation energy.", "The hull is built from a list of measured and predicted phases of these elements, in the same method. Most of those were relaxed by a learned potential and then loosely by DFT, which in a few left the potential's cell as it was.", "The energies of the metals with a U, and of O₂, F₂ and Cl₂, each have a shift that is fitted to measured formation enthalpies.", "The states at the Fermi level are averaged over about 0.1 eV.", "A label such as Tl1 counts that element's sites, in the structure's order.", "The formation energy is relative to hcp Tl, V's fitted energy and Cl₂'s fitted energy.", "Our list of phases has no other structure of this formula, so none was compared.", "r²SCAN+U+rVV10 can choose the wrong magnetic order, or give one to a crystal that really has none."], "caution": "Some of these results are doubtful; see the notes after them.", "structure": {"cell": {"a": 12.767, "c": 3.754}, "sites": [["Tl", "2c", "1/3", "2/3", 0], ["Tl", "3f", 0.2823, 0, 0], ["V", "3g", 0.6654, 0, 0.5], ["Cl", "3f", 0.5361, 0, 0], ["Cl", "3f", 0.7961, 0, 0], ["Cl", "6k", 0.2202, 0.7801, 0.5]], "relaxed_in": "r²SCAN+U+rVV10 (U = 1 eV on V)", "before_relaxation": {"source": "a calculated one from the Alexandria database", "space_group": "P-62m", "cell": {"a": 13.023, "c": 3.822}, "sites": [["Tl", "2c", "1/3", "2/3", 0], ["Tl", "3f", 0.2845, 0, 0], ["V", "3g", 0.667, 0, 0.5], ["Cl", "3f", 0.5432, 0, 0], ["Cl", "3f", 0.7923, 0, 0], ["Cl", "6k", 0.2159, 0.7785, 0.5]]}}, "values": {"formation_energy_eV_per_atom": -1.375, "energy_above_hull_meV_per_atom": 15, "band_gap_eV": 0.0, "states_at_fermi_level_per_eV_per_atom": 0.24, "unenhanced_sommerfeld_coefficient_mJ_per_K2_per_mol_of_atoms": 0.57, "density_g_per_cm3": 5.01, "volume_Å3_per_atom": 26.5, "magnetic_order": "ferromagnetic", "kind_of_order_is_decided_in_this_method": false, "net_moment_μB_per_formula_unit": 8.0, "formation_energy_with_spin_orbit_eV_per_atom": -1.33, "band_gap_with_spin_orbit_eV": 0.0, "states_at_fermi_level_with_spin_orbit_per_eV_per_atom": 0.24, "dimensions_of_bonding": 3, "is_polar": false, "nearest_neighbours_Å": {"V–Cl": 2.43, "Tl–Cl": 3.13}, "neighbours": {"Tl1": "9 Cl (6 at 3.13 and 3 at 3.71 Å)", "Tl2": "7 Cl (4 at 3.13, 2 at 3.22 and 1 at 3.24 Å) and 2 Tl at 3.75 Å", "V": "6 Cl (2 at 2.43, 2 at 2.50 and 2 at 2.51 Å) [VCl₆ octahedron, angles 83 to 97°]", "Cl1": "2 V at 2.50 Å (97° apart) and 3 Tl (1 at 3.24 and 2 at 3.71 Å)", "Cl2": "2 V at 2.51 Å (97° apart) and 2 Tl at 3.22 Å", "Cl3": "1 V at 2.43 Å and 4 Tl at 3.13 Å"}, "shortest_distances_of_other_pairs_Å": {"V–V": 3.75}, "lowest_mixture_of_other_formulas": [{"formula": "TlVCl3", "space_group": "Pnma", "share_of_atoms": 0.5, "formation_energy_eV_per_atom": -1.459, "structure_is_by_analogy": true}, {"formula": "Tl3V2Cl9", "space_group": "P6_3/mmc", "share_of_atoms": 0.35, "formation_energy_eV_per_atom": -1.391, "structure_is_by_analogy": true}, {"formula": "TlCl", "space_group": "Pm-3m", "share_of_atoms": 0.15, "formation_energy_eV_per_atom": -1.158, "structure_is_from": "the Materials Project"}], "energy_above_that_mixture_meV_per_atom": 15}, "notes_on_the_results": {"notes": ["Through its 9 Cl, Tl1 shares faces with 5 Tl, edges with 6 V, and corners with 9 Tl. Through its 7 Cl, Tl2 shares faces with 2 Tl, edges with 2 Tl and 4 V, and corners with 6 Tl and 2 V. Through its 6 Cl, V shares edges with 8 Tl and 2 V, and corners with 2 Tl.", "The relaxed crystal is itself among the listed phases, one from Alexandria.", "The magnetic order is undecided, since the lowest states are too close to rank with confidence.", "Occupations of the d shells' natural orbitals, out of 1 for each spin, with U = 1 eV on V: V, majority 0.99 × 2, 0.74, 0.20, 0.18 and minority 0.16, 0.14, 0.05, 0.04, 0.03.", "The electrons with a U may settle in several states, and this is the lowest that a search found in this cell.", "It has no gap, as the valence and conduction bands overlap, by at least 0.56 eV.", "With spin–orbit coupling it has no gap, as the valence and conduction bands, of both spins together, overlap by at least 0.56 eV. Without it there is none, as they overlap by at least 0.56 eV. The two overlaps come from different k-points, so a change in them needn't all be the coupling's.", "The crystal comes out as a metal with its U, which suits insulators: a U favours moments, and an order of charges or orbitals that would open a gap can be missed."]}, "run_times": {"relaxation_and_ground_state": ["The learned potential PET-OMat, first guess at the structure, which DFT may not use (20 atoms): 9 s on 4 vCPUs (Intel Xeon).", "Our DFT code, r²SCAN+U+rVV10 single point, 10 runs: from 16 s (20 atoms, 24 k-points, spin-polarised) to 1.8 min (40 atoms, 64 k-points, spin-polarised, light settings) on 4 vCPUs, summing to 9.1 min.", "Our DFT code, r²SCAN+U+rVV10 single point, 5 runs (spin-polarised, light settings): from 43 s (40 atoms, 36 k-points) to 83 s (40 atoms, 64 k-points) on 16 vCPUs (AMD EPYC), summing to 5.0 min.", "Our DFT code, r²SCAN+U+rVV10 search for the lowest filling of the orbitals, 2 runs (20 atoms, 16 k-points, spin-polarised, light settings): 66 s to 2.5 min each on 4 vCPUs (Intel Xeon Platinum 8488C).", "Our DFT code, r²SCAN+U+rVV10 relaxation, 5 runs (spin-polarised): from 41 s (20 atoms, 208 k-points, 2 steps) to 2.7 min (40 atoms, 104 k-points, 3 steps) on 16 vCPUs, summing to 6.8 min.", "Our DFT code, r²SCAN+U+rVV10 relaxation (40 atoms, 45 k-points, spin-polarised, 5 steps): 6 s on one H100 GPU.", "Our DFT code, r²SCAN+U+rVV10 single point with band energies (20 atoms, 208 k-points, bands at 72 k-points, spin-polarised): 84 s on 16 vCPUs (AMD EPYC).", "Our DFT code, r²SCAN+U+rVV10 single point with band energies (20 atoms, 208 k-points, bands at 8 k-points, spin-polarised): 1.8 min on 4 vCPUs (Intel Xeon 6975P-C).", "Our DFT code, r²SCAN+U+rVV10 single point with band energies (20 atoms, 208 k-points, bands at 3 k-points, spin-polarised): 4 s on one H100 GPU.", "Our DFT code, r²SCAN+U+rVV10 single point with density of states (20 atoms, 72 k-points, 576-point k-mesh for the density of states, spin-polarised): 5 s on one H100 GPU.", "Our DFT code, r²SCAN+U+rVV10+SOC single point with density of states (20 atoms, 72 k-points, 576-point k-mesh for the density of states): 9.6 min on 16 vCPUs (AMD EPYC).", "Our DFT code, r²SCAN+U+rVV10+SOC single point with band energies (20 atoms, 72 k-points, bands at 10 k-points): 3.3 min on 16 vCPUs (AMD EPYC).", "Together these used 8.0 vCPU-hours and 15 s of an H100."]}}